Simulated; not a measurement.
{"molecule": "BCl2(NiPr2)", "what": "The cross section and rate for the ionisation of dichloro(diisopropylamino)borane by electrons, with its polarisability, in the gas", "formula": "C6H14BCl2N", "ligands": {"NiPr2": "diisopropylamido"}, "about": "Each species is calculated as one molecule in vacuum, in its lowest form found. Molecules are chosen to fill series, and some have never been made.", "series": ["The ions of MCl2(NiPr2), in the gas", "The ions of B(NiPr2)X2, in the gas", "The ions of BCl2X, in the gas"], "method": {"structure": "The lowest form found of the neutral, a singlet, from starts that the learned potential OrbMol-v2 proposed. It was relaxed in ωB97X-D3(BJ), in PySCF.", "cross_section": "The binary-encounter-Bethe (BEB) model of Kim and Rudd (Phys. Rev. A 50, 3954), a formula with no fitted constant, on the binding and kinetic energies of Hartree–Fock orbitals from PySCF 2.15.1. Those are in def2-TZVP. The level with the largest share (98%) of the orbital that ωB97X-D3(BJ)'s ion lacks is moved to ωB97M-V's vertical ionisation energy, as is any that lies above that, and the others keep Hartree–Fock's energies, which are often too deep. The rates depend strongly on those levels, so they're rougher than the peak. It's the total over all the ions that a collision gives, but leaves out excitation followed by autoionisation. Orbitals of like energies are listed together. Atoms beyond Ne have that basis uncontracted, and SBKJC core potentials, after Huo and Kim (Chem. Phys. Lett. 319, 576). Ionisation from those cores is left out.", "on_G₀W₀'s_levels": "The same sum, on ωB97X-D3(BJ)'s orbitals in that basis, with their binding energies from PySCF's G₀W₀ (density-fitted, by analytic continuation), and with no level moved. Each estimates a band of the photoelectron spectrum, without spin–orbit coupling, though beyond about 20 eV a real band often breaks up into satellites. Levels that DFT puts deeper than 40 eV only keep DFT's energies, and are marked so. A level's make-up is Löwdin's, in the free atoms' orbitals.", "dipole_and_polarisability": "ωB97M-V without its VV10 term, in PySCF, with all electrons in x2c-TZVPPall and diffuse functions. The polarisability is the electronic part alone, from the dipole in small static fields."}, "checks_against_measurements": ["On 13 measured peak cross sections of main-group molecules (etchants, CO2 and halides of Si, Ga, Ge and Sn), BEB on Hartree–Fock's levels is off by a mean of 1.54 Å² (20.6%), and it misses the limits that were set beforehand (20% in values, 50% in their differences, and 85% of those with the right sign). Its mean signed error is -9.8%, and its largest is 3.71 Å². Its differences between related molecules are 38% off, and 10 of the 11 that are clearly not zero have the right sign. On those 13, BEB on G₀W₀'s levels is off by 22.7%, and misses the limits too. On 7 more (alcohols, oxides of nitrogen and C2H2), which are too few to judge, the two are off by 12.5% and 20.6%, or 16.1% and 19.5% with a rough value for SiMe4.", "The rates, and the cross sections away from the peak, aren't checked.", "On 240 measured photoelectron bands up to 20 eV, of 50 small closed-shell molecules with no metal (matched in order), G₀W₀ is off by a mean of 0.24 eV (1.6%) and at most 1.0 eV, which passes the limit of 3% that was set beforehand. On 58 measured first bands of closed shells, many with heavy atoms, G₀W₀ is off by a mean of 0.15 eV (1.3%) and at most 0.5 eV, which passes the limit of 3% that was set beforehand. Radicals' aren't checked.", "On 16 measured polarisabilities (of hydrides, halides, three metallocenes and OsO4), ωB97M-V is off by a mean of 0.31 Å³ (3.6%), which passes the limit of 6% that was set beforehand, as do its trends. It had no case like this one, so this counts as unchecked."], "vertical_ionisation_energy_eV": {"ωB97M-V": 9.18, "PBE0-D3(BJ)": 8.97, "r²SCAN-D4": 8.81, "B2GP-PLYP-D3(BJ)": 9.19}, "Hartree–Fock_orbitals_[binding_eV,kinetic_eV,electrons]": [[10.5, 42.1, 2, "moved to the ionisation energy"], [11.6, 27.8, 2], [12.3, 24.1, 2], [12.4, 29.8, 2], [13.2, 32.7, 4], [13.3, 32.9, 2], [13.5, 25.8, 2], [13.8, 31.4, 2], [14.1, 28.9, 2], [14.9, 27.0, 6], [15.1, 27.9, 2], [15.5, 28.0, 2], [16.3, 27.5, 4], [16.7, 29.1, 2], [17.1, 27.1, 2], [18.1, 28.5, 2], [18.8, 32.3, 2], [21.8, 37.6, 2], [22.7, 34.8, 2], [25.6, 34.9, 4], [27.6, 39.6, 2], [28.9, 31.2, 2], [29.5, 20.7, 2], [30.5, 16.9, 2], [33.8, 44.8, 2], [209.3, 296.8, 2], [305.9, 435.9, 12], [423.7, 601.8, 2]], "BEB_cross_section_Å²": {"10 eV": 0.11, "12 eV": 0.428, "15 eV": 2.19, "20 eV": 7.64, "30 eV": 15.9, "50 eV": 23.1, "70 eV": 24.8, "100 eV": 24.2, "200 eV": 19.2, "500 eV": 11.2, "1000 eV": 6.8}, "its_peak": {"eV": 76, "Å²": 24.8}, "BEB_rate_coefficient_for_Maxwellian_electrons_m³_per_s": {"kT = 2 eV": {"value": 3.8e-16, "with_the_methods'_highest_and_lowest_ionisation_energies": [3.8e-16, 4.2e-16]}, "kT = 3 eV": {"value": 3.5e-15, "with_the_methods'_highest_and_lowest_ionisation_energies": [3.5e-15, 3.7e-15]}, "kT = 5 eV": {"value": 2.7e-14, "with_the_methods'_highest_and_lowest_ionisation_energies": [2.7e-14, 2.7e-14]}, "kT = 10 eV": {"value": 1.6e-13, "with_the_methods'_highest_and_lowest_ionisation_energies": [1.6e-13, 1.6e-13]}}, "on_G₀W₀'s_levels": {"G₀W₀_levels_[binding_eV,kinetic_eV,electrons,make-up]": [[9.5, 43.0, 2, "54% N 2p"], [10.9, 28.2, 2, "85% Cl 3p"], [11.5, 24.5, 2, "97% Cl 3p"], [11.6, 30.1, 2, "57% Cl 3p, 21% C 2p"], [12.3, 32.6, 4, "42% C 2p, 28% H 1s"], [12.5, 34.1, 2, "71% C 2p, 25% H 1s"], [12.7, 27.1, 2, "44% Cl 3p, 33% C 2p"], [12.9, 32.9, 2, "40% C 2p, 24% Cl 3p"], [13.2, 28.7, 2, "44% C 2p, 29% H 1s"], [14.0, 27.6, 6, "51% C 2p, 32% H 1s"], [14.0, 28.2, 2, "44% Cl 3p, 22% C 2p"], [14.5, 28.6, 2, "69% C 2p, 27% H 1s"], [15.2, 28.5, 6, "54% C 2p, 21% H 1s"], [15.8, 27.7, 2, "35% C 2p, 33% Cl 3p"], [16.6, 29.4, 2, "43% C 2p"], [17.2, 32.5, 2, "49% C 2p, 20% H 1s"], [19.4, 38.3, 2, "24% N 2p, 20% H 1s"], [20.3, 35.6, 2, "27% C 2s, 26% H 1s"], [22.7, 35.8, 4, "48% C 2s, 33% H 1s"], [24.0, 40.7, 2, "40% C 2s, 22% H 1s"], [24.9, 32.2, 2, "46% C 2s, 23% Cl 3s"], [25.1, 20.8, 2, "56% Cl 3s"], [25.6, 17.3, 2, "69% Cl 3s"], [28.6, 45.1, 2, "39% N 2s, 25% C 2s"], [188.5, 296.3, 2, "99% B 1s", "DFT's"], [279.9, 435.5, 12, "99% C 1s", "DFT's"], [392.7, 601.3, 2, "100% N 1s", "DFT's"]], "BEB_cross_section_Å²": {"10 eV": 0.0553, "12 eV": 0.527, "15 eV": 3.19, "20 eV": 9.63, "30 eV": 18.9, "50 eV": 26.5, "70 eV": 28.0, "100 eV": 27.1, "200 eV": 21.2, "500 eV": 12.3, "1000 eV": 7.43}, "its_peak": {"eV": 72, "Å²": 28.0}, "BEB_rate_coefficient_for_Maxwellian_electrons_m³_per_s": {"kT = 2 eV": 4.8e-16, "kT = 3 eV": 4.6e-15, "kT = 5 eV": 3.3e-14, "kT = 10 eV": 1.9e-13}, "agreement": "Its first level, at 9.54 eV, is 4% above ωB97M-V's vertical ionisation energy. Its peak is 13% above that on Hartree–Fock's levels, and its rate at kT = 3 eV is 29% above theirs."}, "in_ωB97M-V": {"dipole_moment_D": 3.32, "mean_polarisability_Å³": 18.3}, "atoms_in_ωB97X-D3(BJ)_Å": "B 0.000 0.000 0.000; Cl 1.484 -0.458 -0.870; Cl -0.544 1.657 -0.334; C -3.087 -0.281 0.682; C -1.897 -0.541 1.607; C -1.683 0.564 2.642; N -0.656 -0.871 0.859; C -0.147 -2.242 1.091; C -1.133 -3.301 0.595; C 0.265 -2.454 2.549; H -2.964 0.646 0.106; H -3.216 -1.114 -0.025; H -4.009 -0.191 1.279; H -2.139 -1.451 2.173; H -0.836 0.320 3.299; H -1.486 1.536 2.170; H -2.585 0.666 3.267; H 0.759 -2.334 0.482; H -1.378 -3.136 -0.466; H -2.072 -3.303 1.170; H -0.685 -4.303 0.692; H -0.592 -2.407 3.239; H 1.000 -1.695 2.857; H 0.727 -3.447 2.665", "run_times": ["ωB97X-D3(BJ) relaxations of a neutral species, with its vibrations, and its single points in four functionals and with spin–orbit coupling, and its ions at that structure, its Hartree–Fock orbitals and its dipole in small fields, in PySCF (24 atoms): 1,465 s on 8 vCPUs (AMD EPYC).", "ωB97X-D3(BJ) single points of a neutral and its cation, with the neutral's Hartree–Fock orbitals and G0W0 levels, in PySCF (24 atoms): 321 s on 8 vCPUs (AMD EPYC)."]}